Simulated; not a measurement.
{"material": "ZrB₂ on AlGaAs₂(001)", "family": "semiconductors under one contact", "design": {"semiconductor": "AlGaAs2", "face": "(001)", "contact": "ZrB2"}, "name": "ZrB₂ on AlGaAs₂(001)", "semiconductor": "AlGaAs2", "semiconductor_face": "(001)", "contact": "ZrB2", "contact_structure": "AlB₂ type", "contact_space_group": "P6/mmm", "spin": "none, so any magnetic order is left out", "terminating_element": null, "segregated_element": null, "method": "Periodic cells of alternating semiconductor and contact, each with two interfaces and its own orientation of the contact, which takes the strain. The learned potential PET-MAD chose each cell's endings and arrangement. Our DFT code then relaxed all but the semiconductor's middle in r²SCAN (PAW, 480 eV). A barrier joins r²SCAN's Fermi level to the bulk's HSE06 band edges through the electrostatic potential in that middle, with spin–orbit coupling in the valence edge. It and the interface energy are means of the cell's two interfaces. The interface energy is against the bulk semiconductor and the strained contact, whose strain energy is the learned potential's, at the chemical potentials given, and against the pure element for any added atoms. A relaxation has settled once its forces are under 0.12 eV/Å and the next step promises under 0.03 eV, or once they are under 0.35 eV/Å and two steps have gained under 0.03 eV.", "check_against_measurements": {"summary": "The calculated electron barriers were compared with 84 published values, for cleanly laid metals and a few silicides on 16 semiconductors, and their difference between two semiconductors under one contact was 0.42 eV off (root mean square), or 0.38 eV without two partly finished cases. Diamond, SiC, GaN and ZnO were then set aside, as their barriers had been 0.6 to 1.2 eV off in separate checks of changing the contact, and on the other eleven it was 0.30 eV off, against 0.58 eV for predicting none, with barriers that were 0.16 eV too low on average, and nearly 0.4 eV on ZnS, ZnTe and CdTe. The difference between two contacts on one III–V crystal was worse than predicting none, and so was that between two nitrides or other such compounds on Si or Ge. On Ge, counting a later comparison, six of the seven contacts that were calculated under 0.35 eV measure 0.49 to 0.60. The ordered alloys, InAs, GaSb, AlSb, AlP, BP, BAs, BeTe, CdSe, the polar faces of CdS, compound contacts on any of these but Si and Ge, hole barriers, interface energies and the effect of changing the face are unchecked.", "properties": {"electron barrier": {"bar": "missed, with an error in a change of 0.42 eV, against a bar of 0.40 and 1.50 for predicting no change, once two partly finished cases are counted", "least_change_taken_as_resolved": "0.45 eV"}}, "failed": {"a barrier's change between two contacts on one III–V crystal": "an error in a change of 0.22 eV, against a bar of 0.40 and 0.17 for predicting no change", "a barrier's change between two nitrides or other such compounds on Si or Ge": "an error in a change of 0.36 eV, against a bar of 0.40 and 0.26 for predicting no change"}}, "notes": ["with one cell, the barrier is that of the arrangement found, and another search could give a different one", "arsenic's chemical potential is against its layers as r²SCAN relaxed them, which lie much further apart than in grey arsenic", "every interface is clean and at 0 K; the search lets the outer 3 to 4 Å of each crystal mix, which for a reactive metal can take up most or all of the contact, as that may be only 11 Å thick", "the search is short and can miss the lowest arrangement, and the barriers have no image lowering or band bending", "the k-mesh is shifted to leave out the zone's centre, so states at a band's very edge aren't sampled; a negative barrier means that the Fermi level lies in the band, and its size is rough", "VASP supplied the band edges' small steps from the k-mesh to the true extrema, and the spin–orbit shift", "AlGaAs₂ is an ordered crystal, which stands for the alloy with equal parts", "a parent compound's calculated gap is 0.2 to 0.4 eV too narrow, so this crystal's is probably narrower than the real alloy's"], "caution": "Some of these results are doubtful; see the notes after them.", "electron_barrier_eV": 0.56, "hole_barrier_eV": 1.18, "hse06_band_gap_eV": 1.74, "interface_energy_J_per_m2": 1.32, "values_are": "means over the cells", "cells_without_a_result": 0, "barrier_standard_error_eV": 0.14, "barrier_standard_error_is": "from the 0.14 eV by which such a contact's cells usually scatter", "chemical_potentials_against_the_elements_eV": {"Al": -0.71, "Ga": -0.71, "As": -0.36, "Zr": -1.6, "B": -0.8}, "cells": [{"contact_face": "(0001)", "contact_strains_percent": [3.5, -0.4], "area_angstrom2": 80.6, "formula": "Al20As45B72Ga20Zr45", "electron_barrier_eV": 0.56, "hole_barrier_eV": 1.18, "interface_energy_J_per_m2": 1.32, "k_mesh": [6, 2, 1], "largest_force_eV_per_angstrom": 0.08, "relaxation_settled": true, "thickest_mixed_layer_angstrom": 0.0, "contact_atoms": 117, "contact_atoms_over_3.6_angstrom_from_the_semiconductors": 99, "structure_from_the_learned_potential": {"lattice_angstrom": [[4.015, 4.015, 0.0], [-12.044, 8.029, 0.0], [-6.89, 2.867, 40.843]], "species": ["B", "B", "B", "B", "B", "B", "B", "B", "B", "B", "B", "B", "B", "B", "B", "B", "B", "B", "Zr", "Zr", "Zr", "Zr", "Zr", "Zr", "Zr", "Zr", "Zr", "As", "As", "As", "As", "As", "Al", "Al", "Al", "Al", "Al", "As", "As", "As", "As", "As", "Ga", "Ga", "Ga", "Ga", "Ga", "As", "As", "As", "As", "As", "Al", "Al", "Al", "Al", "Al", "As", "As", "As", "As", "As", "Ga", "Ga", "Ga", "Ga", "Ga", "As", "As", "As", "As", "As", "Al", "Al", "Al", "Al", "Al", "As", "As", "As", "As", "As", "Ga", "Ga", "Ga", "Ga", "Ga", "As", "As", "As", "As", "As", "Al", "Al", "Al", "Al", "Al", "As", "As", "As", "As", "As", "Ga", "Ga", "Ga", "Ga", "Ga", "As", "As", "As", "As", "As", "Zr", "Zr", "Zr", "Zr", "Zr", "Zr", "Zr", "Zr", "Zr", "B", "B", "B", "B", "B", "B", "B", "B", "B", "B", "B", "B", "B", "B", "B", "B", "B", "B", "Zr", "Zr", "Zr", "Zr", "Zr", "Zr", "Zr", "Zr", "Zr", "B", "B", "B", "B", "B", "B", "B", "B", "B", "B", "B", "B", "B", "B", "B", "B", "B", "B", "Zr", "Zr", "Zr", "Zr", "Zr", "Zr", "Zr", "Zr", "Zr", "B", "B", "B", "B", "B", "B", "B", "B", "B", "B", "B", "B", "B", "B", "B", "B", "B", "B", "Zr", "Zr", "Zr", "Zr", "Zr", "Zr", "Zr", "Zr", "Zr"], "cartesian_positions_angstrom": [[-7.579, 10.277, -15.13], [-10.246, 7.61, -15.13], [2.211, 4.457, -15.13], [-0.456, 1.79, -15.129], [0.449, 4.924, -15.127], [-8.485, 7.144, -15.127], [2.677, 2.697, -15.128], [-4.009, 2.688, -15.125], [1.332, 1.342, -15.127], [-5.38, 8.033, -15.126], [-8.042, 5.365, -15.125], [-3.123, 5.814, -15.124], [-2.656, 4.035, -15.125], [-4.912, 6.253, -15.124], [-0.913, 3.573, -15.124], [-7.123, 8.495, -15.124], [-1.778, 7.167, -15.119], [-6.256, 4.901, -15.119], [-8.892, 8.933, -13.473], [0.856, 3.139, -13.472], [-1.338, 5.397, -13.46], [-6.698, 6.674, -13.461], [-3.624, 7.612, -13.434], [-4.41, 4.457, -13.434], [-0.001, 0.012, -13.43], [-2.225, 2.21, -13.402], [-5.809, 9.857, -13.403], [-10.173, 7.933, -11.365], [2.157, 4.127, -11.364], [-2.222, 4.015, -11.353], [-5.798, 8.048, -11.354], [-6.02, 4.021, -11.335], [-10.034, 10.046, -10.029], [-5.995, 6.025, -9.916], [-2.031, 6.036, -9.912], [-2.028, 2.041, -9.879], [-6.002, 10.019, -9.879], [-8.054, 10.016, -8.557], [0.026, 2.036, -8.559], [-8.004, 6.047, -8.509], [-0.023, 6.005, -8.506], [-4.014, 6.025, -8.491], [-8.028, 12.048, -7.138], [0.012, 4.005, -7.08], [-8.039, 8.045, -7.08], [-4.018, 4.005, -7.083], [-4.009, 8.047, -7.084], [-10.052, 8.028, -5.682], [-2.006, 8.03, -5.667], [-6.021, 8.036, -5.675], [2.027, 4.017, -5.683], [-2.004, 4.009, -5.674], [-6.022, 10.037, -4.256], [-2.007, 6.022, -4.256], [-6.022, 6.022, -4.256], [-10.037, 10.037, -4.256], [-2.007, 2.007, -4.256], [-8.029, 6.022, -2.844], [0.0, 6.022, -2.844], [-4.015, 6.022, -2.844], [-8.029, 10.037, -2.844], [0.0, 2.007, -2.844], [-8.029, 8.029, -1.422], [-4.015, 4.015, -1.422], [-4.015, 8.029, -1.422], [0.0, 0.0, -1.422], [0.0, 4.015, -1.422], [-10.037, 8.029, 0.0], [-2.007, 8.029, 0.0], [-6.022, 8.029, 0.0], [2.007, 4.015, 0.0], [-2.007, 4.015, 0.0], [-6.022, 10.037, 1.411], [-2.007, 6.022, 1.411], [-6.022, 6.022, 1.411], [-10.037, 10.037, 1.411], [-2.007, 2.007, 1.411], [-8.029, 6.022, 2.822], [0.0, 6.022, 2.822], [-4.015, 6.022, 2.822], [-8.029, 10.037, 2.822], [0.0, 2.007, 2.822], [-8.029, 8.029, 4.245], [-4.015, 4.015, 4.245], [-4.015, 8.029, 4.245], [0.0, 0.0, 4.245], [0.0, 4.015, 4.245], [-10.031, 8.026, 5.679], [-2.006, 8.04, 5.685], [-6.023, 8.013, 5.686], [2.008, 4.009, 5.674], [-2.012, 4.011, 5.677], [-2.024, 2.0, 7.072], [-2.024, 6.026, 7.068], [-6.014, 10.028, 7.072], [-10.023, 10.035, 7.077], [-6.025, 6.019, 7.12], [-0.005, 1.999, 8.474], [-0.025, 5.998, 8.486], [-8.011, 10.052, 8.498], [-8.054, 5.996, 8.537], [-3.996, 6.032, 8.538], [-4.001, 3.984, 9.875], [-8.041, 8.041, 9.877], [0.017, 3.989, 9.886], [-0.024, 0.018, 9.904], [-4.011, 8.021, 9.988], [-2.007, 3.792, 11.352], [1.991, 3.995, 11.352], [-10.03, 8.232, 11.358], [-5.931, 4.144, 11.379], [-6.107, 7.86, 11.38], [-8.206, 8.225, 13.405], [-3.806, 3.775, 13.409], [-6.007, 6.0, 13.427], [-1.562, 1.594, 13.429], [1.594, 2.376, 13.432], [-0.621, 4.669, 13.454], [-7.37, 11.34, 13.463], [-2.883, 6.85, 13.469], [-5.113, 9.16, 13.47], [1.15, 4.222, 15.12], [2.9, 3.76, 15.12], [-2.443, 5.087, 15.127], [-0.202, 2.879, 15.125], [-9.564, 6.908, 15.129], [0.238, 1.087, 15.125], [-4.675, 7.334, 15.13], [0.686, 6.006, 15.127], [-1.981, 3.347, 15.127], [-3.32, 8.676, 15.13], [-8.68, 10.003, 15.129], [-6.901, 9.56, 15.132], [-1.092, 6.449, 15.13], [-10.026, 8.65, 15.129], [-7.783, 6.452, 15.133], [-5.573, 4.196, 15.132], [-6.436, 7.8, 15.132], [-4.227, 5.543, 15.133], [-7.344, 11.351, 16.894], [-8.234, 8.229, 16.897], [-1.543, 1.539, 16.888], [1.579, 2.429, 16.889], [-3.774, 3.767, 16.896], [-0.649, 4.66, 16.893], [-6.004, 5.998, 16.895], [-2.882, 6.888, 16.895], [-5.111, 9.122, 16.896], [-6.901, 9.562, 18.659], [-7.794, 6.439, 18.659], [2.912, 3.763, 18.656], [-10.024, 8.669, 18.658], [0.683, 5.992, 18.657], [-0.21, 2.87, 18.656], [-5.563, 4.208, 18.658], [-2.44, 5.1, 18.658], [-4.67, 7.331, 18.659], [-9.566, 6.898, 18.659], [-6.442, 7.79, 18.659], [0.248, 1.098, 18.657], [-8.673, 10.02, 18.658], [-1.98, 3.328, 18.657], [1.142, 4.22, 18.657], [-4.212, 5.559, 18.658], [-1.089, 6.45, 18.658], [-3.32, 8.681, 18.659], [-7.341, 11.353, 20.424], [-8.234, 8.23, 20.423], [-1.542, 1.538, 20.421], [1.58, 2.431, 20.422], [-3.772, 3.768, 20.422], [-0.649, 4.66, 20.423], [-6.003, 5.999, 20.421], [-2.88, 6.891, 20.424], [-5.111, 9.122, 20.425], [-6.901, 9.563, 22.189], [-7.793, 6.441, 22.188], [2.914, 3.763, 22.189], [-10.023, 8.671, 22.19], [0.684, 5.994, 22.188], [-0.209, 2.871, 22.188], [-5.561, 4.21, 22.187], [-2.44, 5.101, 22.188], [-4.67, 7.332, 22.188], [-9.564, 6.899, 22.189], [-6.442, 7.791, 22.189], [0.25, 1.099, 22.19], [-8.672, 10.022, 22.19], [-1.98, 3.329, 22.188], [1.142, 4.222, 22.189], [-4.212, 5.56, 22.188], [-1.088, 6.453, 22.188], [-3.319, 8.683, 22.188], [-7.339, 11.354, 23.959], [-8.232, 8.233, 23.956], [-1.542, 1.538, 23.955], [1.58, 2.432, 23.958], [-3.77, 3.771, 23.953], [-0.649, 4.663, 23.953], [-6.004, 6.0, 23.954], [-2.879, 6.893, 23.954], [-5.11, 9.124, 23.953]]}, "structure_relaxed_in_r2scan": {"lattice_angstrom": [[4.015, 4.015, 0.0], [-12.044, 8.029, 0.0], [-6.888, 2.865, 40.821]], "species": ["B", "B", "B", "B", "B", "B", "B", "B", "B", "B", "B", "B", "B", "B", "B", "B", "B", "B", "Zr", "Zr", "Zr", "Zr", "Zr", "Zr", "Zr", "Zr", "Zr", "As", "As", "As", "As", "As", "Al", "Al", "Al", "Al", "Al", "As", "As", "As", "As", "As", "Ga", "Ga", "Ga", "Ga", "Ga", "As", "As", "As", "As", "As", "Al", "Al", "Al", "Al", "Al", "As", "As", "As", "As", "As", "Ga", "Ga", "Ga", "Ga", "Ga", "As", "As", "As", "As", "As", "Al", "Al", "Al", "Al", "Al", "As", "As", "As", "As", "As", "Ga", "Ga", "Ga", "Ga", "Ga", "As", "As", "As", "As", "As", "Al", "Al", "Al", "Al", "Al", "As", "As", "As", "As", "As", "Ga", "Ga", "Ga", "Ga", "Ga", "As", "As", "As", "As", "As", "Zr", "Zr", "Zr", "Zr", "Zr", "Zr", "Zr", "Zr", "Zr", "B", "B", "B", "B", "B", "B", "B", "B", "B", "B", "B", "B", "B", "B", "B", "B", "B", "B", "Zr", "Zr", "Zr", "Zr", "Zr", "Zr", "Zr", "Zr", "Zr", "B", "B", "B", "B", "B", "B", "B", "B", "B", "B", "B", "B", "B", "B", "B", "B", "B", "B", "Zr", "Zr", "Zr", "Zr", "Zr", "Zr", "Zr", "Zr", "Zr", "B", "B", "B", "B", "B", "B", "B", "B", "B", "B", "B", "B", "B", "B", "B", "B", "B", "B", "Zr", "Zr", "Zr", "Zr", "Zr", "Zr", "Zr", "Zr", "Zr"], "cartesian_positions_angstrom": [[-7.586, 10.273, -15.125], [-10.246, 7.611, -15.123], [2.204, 4.455, -15.124], [-0.457, 1.792, -15.123], [0.442, 4.923, -15.114], [-8.485, 7.143, -15.112], [2.676, 2.698, -15.125], [-4.011, 2.691, -15.11], [1.325, 1.34, -15.125], [-5.386, 8.025, -15.117], [-8.045, 5.361, -15.109], [-3.126, 5.814, -15.12], [-2.657, 4.041, -15.117], [-4.916, 6.252, -15.12], [-0.909, 3.572, -15.118], [-7.134, 8.493, -15.118], [-1.776, 7.17, -15.112], [-6.266, 4.897, -15.112], [-8.908, 8.943, -13.442], [0.863, 3.128, -13.439], [-1.346, 5.399, -13.418], [-6.696, 6.669, -13.415], [-3.631, 7.588, -13.43], [-4.409, 4.478, -13.428], [-0.004, 0.009, -13.445], [-2.221, 2.212, -13.397], [-5.826, 9.85, -13.394], [-10.156, 7.897, -11.344], [2.151, 4.148, -11.344], [-2.25, 4.005, -11.328], [-5.764, 8.046, -11.327], [-6.021, 4.015, -11.32], [-10.036, 10.04, -10.046], [-5.989, 6.024, -9.925], [-2.039, 6.026, -9.921], [-2.036, 2.05, -9.875], [-5.993, 9.996, -9.872], [-8.057, 10.01, -8.552], [0.028, 2.036, -8.553], [-7.996, 6.041, -8.495], [-0.032, 6.006, -8.495], [-4.015, 6.023, -8.484], [-8.028, 12.045, -7.146], [0.014, 4.005, -7.081], [-8.041, 8.04, -7.08], [-4.019, 4.006, -7.084], [-4.008, 8.04, -7.084], [-10.055, 8.029, -5.678], [-2.007, 8.03, -5.659], [-6.024, 8.036, -5.669], [2.027, 4.016, -5.678], [-2.004, 4.008, -5.669], [-6.022, 10.037, -4.256], [-2.007, 6.022, -4.256], [-6.022, 6.022, -4.256], [-10.037, 10.037, -4.256], [-2.007, 2.007, -4.256], [-8.029, 6.022, -2.844], [0.0, 6.022, -2.844], [-4.015, 6.022, -2.844], [-8.029, 10.037, -2.844], [0.0, 2.007, -2.844], [-8.029, 8.029, -1.422], [-4.015, 4.015, -1.422], [-4.015, 8.029, -1.422], [0.0, 0.0, -1.422], [0.0, 4.015, -1.422], [-10.037, 8.029, 0.0], [-2.007, 8.029, 0.0], [-6.022, 8.029, 0.0], [2.007, 4.015, 0.0], [-2.007, 4.015, 0.0], [-6.022, 10.037, 1.411], [-2.007, 6.022, 1.411], [-6.022, 6.022, 1.411], [-10.037, 10.037, 1.411], [-2.007, 2.007, 1.411], [-8.029, 6.022, 2.822], [0.0, 6.022, 2.822], [-4.015, 6.022, 2.822], [-8.029, 10.037, 2.822], [0.0, 2.007, 2.822], [-8.029, 8.029, 4.245], [-4.015, 4.015, 4.245], [-4.015, 8.029, 4.245], [0.0, 0.0, 4.245], [0.0, 4.015, 4.245], [-10.03, 8.025, 5.666], [-2.008, 8.047, 5.674], [-6.022, 8.009, 5.675], [2.007, 4.011, 5.66], [-2.014, 4.014, 5.665], [-2.02, 2.001, 7.074], [-2.022, 6.032, 7.066], [-6.013, 10.024, 7.07], [-10.026, 10.036, 7.078], [-6.024, 6.02, 7.135], [-0.003, 2.002, 8.47], [-0.025, 5.997, 8.471], [-8.009, 10.058, 8.481], [-8.06, 6.004, 8.536], [-3.988, 6.03, 8.537], [-3.983, 3.973, 9.885], [-8.065, 8.059, 9.884], [0.007, 3.992, 9.899], [-0.018, 0.021, 9.914], [-4.015, 8.023, 10.008], [-2.007, 3.716, 11.342], [1.991, 4.003, 11.332], [-10.033, 8.322, 11.345], [-5.907, 4.18, 11.364], [-6.14, 7.858, 11.363], [-8.207, 8.213, 13.405], [-3.803, 3.784, 13.409], [-6.003, 6.002, 13.471], [-1.544, 1.592, 13.44], [1.585, 2.38, 13.445], [-0.621, 4.665, 13.429], [-7.364, 11.344, 13.432], [-2.884, 6.864, 13.452], [-5.103, 9.142, 13.453], [1.156, 4.229, 15.126], [2.9, 3.755, 15.126], [-2.442, 5.095, 15.135], [-0.199, 2.879, 15.131], [-9.562, 6.899, 15.135], [0.24, 1.089, 15.13], [-4.672, 7.33, 15.142], [0.69, 6.006, 15.125], [-1.973, 3.347, 15.13], [-3.316, 8.681, 15.142], [-8.679, 10.006, 15.126], [-6.899, 9.564, 15.132], [-1.091, 6.446, 15.132], [-10.031, 8.649, 15.131], [-7.785, 6.447, 15.142], [-5.574, 4.194, 15.14], [-6.432, 7.803, 15.14], [-4.221, 5.549, 15.142], [-7.344, 11.35, 16.892], [-8.233, 8.228, 16.896], [-1.544, 1.54, 16.89], [1.584, 2.427, 16.891], [-3.771, 3.768, 16.896], [-0.645, 4.661, 16.892], [-6.002, 5.999, 16.902], [-2.877, 6.887, 16.895], [-5.113, 9.124, 16.896], [-6.903, 9.561, 18.66], [-7.796, 6.437, 18.659], [2.91, 3.761, 18.657], [-10.028, 8.667, 18.657], [0.682, 5.99, 18.658], [-0.21, 2.867, 18.656], [-5.564, 4.206, 18.656], [-2.44, 5.099, 18.66], [-4.672, 7.329, 18.663], [-9.565, 6.898, 18.66], [-6.441, 7.791, 18.656], [0.25, 1.1, 18.657], [-8.671, 10.022, 18.658], [-1.977, 3.33, 18.656], [1.144, 4.221, 18.655], [-4.209, 5.56, 18.658], [-1.087, 6.451, 18.66], [-3.319, 8.683, 18.663], [-7.341, 11.351, 20.42], [-8.234, 8.23, 20.419], [-1.541, 1.538, 20.42], [1.581, 2.43, 20.42], [-3.771, 3.766, 20.418], [-0.648, 4.66, 20.418], [-6.002, 6.0, 20.421], [-2.879, 6.891, 20.42], [-5.112, 9.122, 20.419], [-6.902, 9.561, 22.181], [-7.794, 6.438, 22.18], [2.911, 3.76, 22.181], [-10.025, 8.669, 22.181], [0.683, 5.99, 22.18], [-0.212, 2.866, 22.183], [-5.564, 4.207, 22.175], [-2.441, 5.098, 22.18], [-4.673, 7.329, 22.183], [-9.562, 6.902, 22.184], [-6.442, 7.792, 22.179], [0.251, 1.099, 22.179], [-8.672, 10.022, 22.182], [-1.979, 3.328, 22.181], [1.144, 4.221, 22.18], [-4.21, 5.56, 22.176], [-1.086, 6.452, 22.182], [-3.318, 8.684, 22.181], [-7.338, 11.349, 23.948], [-8.232, 8.233, 23.944], [-1.543, 1.534, 23.945], [1.578, 2.433, 23.947], [-3.769, 3.766, 23.942], [-0.65, 4.659, 23.942], [-6.005, 6.001, 23.944], [-2.879, 6.891, 23.938], [-5.11, 9.122, 23.941]]}}], "notes_on_the_results": {"notes": ["in cell 1 the two interfaces together are rich in the semiconductor's anions, as the search could choose among a face's endings and add atoms; a real contact with fewer to draw on could have another barrier", "the chemical potentials given are in the middle of the range that the two crystals allow; the search could add or remove atoms at those, as if from a reservoir, and the interface energy includes what that gained; had the two crystals been their only source, with pure elements left over, the same cells would give about 3.1 J/m², or less if those elements reacted in turn"]}, "run_times": ["structure search with the learned potential PET-MAD, 8 runs (147 to 249 atoms): 745 to 1,316 s each on 16 vCPUs (AMD EPYC).", "r²SCAN relaxation in our DFT code (202 atoms): 254 s on 16 vCPUs (AMD EPYC).", "r²SCAN single point in our DFT code (202 atoms): 404 s on 60 vCPUs (Intel Xeon)."]}